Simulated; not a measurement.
{"formula": "SrPdAgSn2", "space_group": "I-4m2", "property": "relaxed structure and formation energy", "method": {"name": "r²SCAN", "program": "dft", "known_error": "On alloys and other crystals with few anions or none in our tests, it missed measured formation enthalpies by 0.05 eV per atom and volumes by 1.5% on average. Its competing phases and elements may have used any of our builds. Put on one zero, their energies agreed within 0.13 meV per atom in nine of ten, but about one magnetic run in fifty ended in another state."}, "notes": ["A learned potential took the relaxation's first steps, and DFT finished it. No distortion of lower symmetry was looked for, except any that an order of spins or orbitals brings, so the crystal may be unstable against one.", "The values with spin–orbit coupling rest on a further run, with no atom moved. All the others leave it out.", "The hull is built from a list of measured and predicted phases of these elements, in the same method. Most of those were relaxed by a learned potential and then loosely by DFT, which in a few left the potential's cell as it was.", "In our tests the cohesive energies of 22 transition metals missed by 0.4 eV per atom on average, and a compound carries its elements' errors in proportion.", "The states at the Fermi level are averaged over about 0.1 eV.", "The formation energy is relative to fcc Sr (ferromagnetic in r²SCAN, unlike the real metal; the moments lower that metal by about 8 meV per Sr atom), fcc Pd (ferromagnetic in r²SCAN, unlike the real metal; the moments lower that metal by about 10 meV per Pd atom), fcc Ag and grey Sn.", "Our list of phases has no other structure of this formula, so none was compared.", "r²SCAN puts grey tin, the reference for Sn, about 0.1 eV per atom too far below white tin, the metal (against the real difference in Mehl et al., arXiv:2010.07168). So a metal's formation energy can be about 0.1 eV too high for each Sn atom, as our fit to measured intermetallics also finds, with a wide scatter. That changes its energy above the hull only where elemental Sn is a competing phase."], "structure": {"cell": {"a": 4.732, "c": 11.027}, "sites": [["Sr", "2a", 0, 0, 0], ["Pd", "2c", 0, 0.5, 0.25], ["Ag", "2d", 0, 0.5, 0.75], ["Sn", "4e", 0, 0, 0.3697]], "relaxed_in": "r²SCAN", "before_relaxation": {"source": "a calculated one from the Alexandria database", "space_group": "I-4m2", "cell": {"a": 4.755, "c": 11.161}, "sites": [["Sr", "2a", 0, 0, 0], ["Pd", "2c", 0, 0.5, 0.25], ["Ag", "2d", 0, 0.5, 0.75], ["Sn", "4e", 0, 0, 0.3708]]}}, "values": {"formation_energy_eV_per_atom": -0.529, "energy_above_hull_meV_per_atom": 44, "cohesive_energy_eV_per_atom": 3.59, "band_gap_eV": 0.0, "states_at_fermi_level_per_eV_per_atom": 0.44, "unenhanced_sommerfeld_coefficient_mJ_per_K2_per_mol_of_atoms": 1.05, "density_g_per_cm3": 7.25, "volume_Å3_per_atom": 24.69, "magnetic_order": "none", "formation_energy_with_spin_orbit_eV_per_atom": -0.527, "band_gap_with_spin_orbit_eV": 0.0, "states_at_fermi_level_with_spin_orbit_per_eV_per_atom": 0.44, "dimensions_of_bonding": 3, "is_polar": false, "nearest_neighbours_Å": {"Ag–Sn": 2.71, "Pd–Sn": 2.71, "Sr–Pd": 3.63}, "neighbours": {"Sr": "4 Pd at 3.63 Å, 4 Ag at 3.63 Å and 8 Sn at 3.64 Å [2 more Sn at 4.08 Å]", "Pd": "4 Sn at 2.71 Å, 4 Ag at 3.35 Å and 4 Sr at 3.63 Å", "Ag": "4 Sn at 2.71 Å, 4 Pd at 3.35 Å and 4 Sr at 3.63 Å", "Sn": "2 Pd at 2.71 Å, 2 Ag at 2.71 Å, 1 Sn at 2.87 Å and 4 Sr at 3.64 Å [1 more Sr at 4.08 Å]"}, "lowest_mixture_of_other_formulas": [{"formula": "SrPdSn2", "space_group": "Cmcm", "share_of_atoms": 0.8, "formation_energy_eV_per_atom": -0.716, "structure_is_by_analogy": true}, {"formula": "Ag", "share_of_atoms": 0.2}], "energy_above_that_mixture_meV_per_atom": 44}, "notes_on_the_results": {"notes": ["No lower state came from starting with parallel or opposed spins."]}, "run_times": {"relaxation_and_ground_state": ["The learned potential PET-MAD, first guess at the structure, which DFT may not use (5 atoms): 13 s on 4 vCPUs (AMD EPYC).", "r²SCAN single point, 8 runs: from 6 s (5 atoms, 75 k-points, spin-polarised) to 22 s (10 atoms, 128 k-points, spin-polarised, light settings) on 4 vCPUs, summing to 92 s.", "r²SCAN single point (10 atoms, 128 k-points, spin-polarised, light settings): 12 s on 16 vCPUs (AMD EPYC).", "r²SCAN relaxation (5 atoms, 400 k-points, 5 steps): 15 s on 4 vCPUs (AMD EPYC).", "r²SCAN single point with band energies (5 atoms, 400 k-points, bands at 153 k-points): 21 s on 4 vCPUs (AMD EPYC).", "r²SCAN single point with density of states (5 atoms, 147 k-points, 1,176-point k-mesh for the density of states): 13 s on 4 vCPUs (AMD EPYC).", "r²SCAN+SOC single point with density of states (5 atoms, 147 k-points, 1,176-point k-mesh for the density of states): 13 s on 16 vCPUs (AMD EPYC).", "Together these used 17 vCPU-minutes."]}}